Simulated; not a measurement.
{"formula": "MnNiZn2", "space_group": "I4/mmm", "property": "plasma frequency and Fermi velocity", "method": {"name": "r²SCAN", "program": "The DFT code and BoltzTraP2 26.3.1", "known_error": "In our tests on 28 metals, its plasma frequencies missed the measured ones by 13% in the median and were mostly too high, most of all in the magnets Fe and FeSn, at 1.7 and 2.6 times the measured."}, "notes": ["BoltzTraP2 interpolated the bands from 330 irreducible k-points. The sums over the Fermi surface are at 300 K, without spin–orbit coupling. The plasma frequency is Drude's, unscreened. All electrons are taken to have one mean free path λ, which isn't calculated. Correlations that make electrons heavier are left out.", "These are the figures of the magnetic order that is given, and can change much with that order.", "The remaining notes are on the crystal's structure and ground state.", "r²SCAN can give a metal moments that are too large, or that the real one lacks, and can choose the wrong order."], "values": {"plasma_frequency_eV": 6.18, "rms_fermi_velocity_1e5_m_per_s": 6.32, "resistivity_times_mean_free_path_1e-16_ohm_m2": 10.1, "lowest_plasma_frequency_eV": 5.74, "highest_plasma_frequency_eV": 6.98, "resistivity_times_mean_free_path_along_best_axis_1e-16_ohm_m2": 9.06, "resistivity_times_mean_free_path_along_worst_axis_1e-16_ohm_m2": 10.6, "spin_polarisation_of_current_percent": 53}, "structure": {"cell": {"a": 3.755, "c": 7.237}, "sites": [["Mn", "2a", 0, 0, 0], ["Ni", "2b", 0, 0, 0.5], ["Zn", "4d", 0, 0.5, 0.25]], "relaxed_in": "r²SCAN", "starting_structure": "a calculated one from the Alexandria database"}, "ground_state": {"method": "r²SCAN", "program": "dft", "energy_above_hull_meV_per_atom": 11, "magnetic_order": "ferromagnetic"}, "notes_on_the_results": {"notes": ["The plasma frequency is 5.74 eV in the ab plane and 6.98 along c, with a root mean square of 6.18.", "The resistivity times λ is 10.6 × 10⁻¹⁶ Ω m² in the ab plane and 9.06 along c, with a harmonic mean of 10.1.", "The mean plasma frequency is 5.41 eV for the majority spin and 3.00 eV for the minority spin, which add in squares. In these sums the two spins have 0.19 and 0.27 states per eV and atom, with root-mean-square velocities of 8.58 and 4.01 × 10⁵ m/s. With one relaxation time, the current's spin polarisation is 53%, in favour of the majority spin."]}, "run_times": {"this_property": ["r²SCAN single point with band energies, 3 runs (4 atoms, 4,800 k-points, spin-polarised): from 13 s (bands at 330 k-points) to 19 s (bands at 163 k-points) on 16 vCPUs, summing to 48 s.", "BoltzTraP2, band interpolation and Boltzmann transport, 2 runs (4 atoms, 7 bands): 10 s (330 irreducible k-points) and 11 s (163 irreducible k-points) on 4 vCPUs (AMD EPYC).", "Together these used 14 vCPU-minutes."]}}